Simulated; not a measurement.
{"formula": "AuVS2", "space_group": "P6_3/mmc", "property": "a calculation that gave no result", "of": {"calculation": "the phonons' Boltzmann equation", "settings": {"functional": "r2SCAN", "temperature": 300, "grain": 100}}, "method": {"name": "the phonons' Boltzmann equation, for the crystal as relaxed in r²SCAN", "program": "dft"}, "notes": ["The remaining notes are on the crystal's structure and ground state.", "r²SCAN can choose the wrong magnetic order, or give one to a crystal that really has none."], "caution": "The crystal's structure or ground state is in some doubt; see the notes after the results.", "structure": {"cell": {"a": 3.252, "c": 14.995}, "sites": [["Au", "2a", 0, 0, 0], ["V", "2c", "1/3", "2/3", 0.25], ["S", "4e", 0, 0, 0.1552]], "relaxed_in": "r²SCAN", "starting_structure": "a calculated one from the Alexandria database"}, "ground_state": {"method": "r²SCAN", "program": "dft", "energy_above_hull_meV_per_atom": 0, "magnetic_order": "antiferromagnetic"}, "notes_on_the_results": {"notes": ["The conductivity isn't settled, since in 1 of the first 2 pairs of displaced supercells the electrons settled with other magnetic moments than the crystal's at rest.", "The remaining notes are on the crystal's structure and ground state.", "In its magnetic order, a distortion strains the crystal by up to 0.4% and shifts atoms by up to 0.02 Å, which is averaged out in the structure that is given.", "Calculated moments can open a gap as narrow as this crystal's in one that is really a metal, as r²SCAN's do in TaSe₂, though a real gap may also be wider."]}, "run_times": {"this_calculation": ["Drawing of randomly displaced supercells: 1 s on 4 vCPUs (AMD EPYC).", "r²SCAN single point, 4 runs (spin-polarised): from 50 s (48 atoms, 24 k-points) to 2.5 min (80 atoms, 18 k-points) on 16 vCPUs (AMD EPYC), summing to 6.7 min.", "Together these used 1.8 vCPU-hours."]}}